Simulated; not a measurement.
{"formula": "YMnInTe3", "space_group": "Pnma", "property": "magnetic ground state among collinear orders", "method": {"name": "r²SCAN+rVV10", "program": "dft", "known_error": "On insulators without a U in our tests, it told rightly whether a magnet has a net moment or is an antiferromagnet in 124 of 135, missed measured ordered moments by 0.4 μB on average, and gave an order to 9 of 22 that really have none. Its competing phases and elements may have used any of our builds. Put on one zero, their energies agreed within 0.13 meV per atom in nine of ten, but about one magnetic run in fifty ended in another state."}, "notes": ["The moments are spins alone, and a site's is that within a sphere whose radius is about 0.4 of its atom's shortest bond.", "The values with spin–orbit coupling rest on a further run, with no atom moved and the spins started along c. All the others leave it out.", "Without a U, the gap in r²SCAN+rVV10 of a compound with moments on an open d shell can be several times too narrow."], "caution": "Some of these results are doubtful; see the notes after them.", "values": {"magnetic_order": "antiferromagnetic", "kind_of_order_is_decided_in_this_method": true, "net_moment_μB_per_formula_unit": 0.0, "site_moments_μB": {"Mn": [4.22, -4.22]}, "with_spin_orbit": {"sizes_of_spin_moments_μB": {"Mn": 4.22}}, "without_it_on_the_same_k_points": {"sizes_of_spin_moments_μB": {"Mn": 4.22}}, "list_of_orders": [{"order": "the ground state's order (spins opposed in all of the Mn–Mn pairs at 4.38 Å, none at 5.91 Å and half at 7.79 Å)", "energy_meV_per_magnetic_atom": -69}, {"order": "spins opposed in all of the Mn–Mn pairs at 4.38 Å, half at 5.91 Å and half at 7.79 Å", "energy_meV_per_magnetic_atom": -58}, {"order": "spins opposed in all of the Mn–Mn pairs at 4.38 Å, all at 5.91 Å and half at 7.79 Å", "energy_meV_per_magnetic_atom": -47}, {"order": "spins opposed in none of the Mn–Mn pairs at 4.38 Å, all at 5.91 Å and all at 7.79 Å", "energy_meV_per_magnetic_atom": -44}, {"order": "parallel spins", "energy_meV_per_magnetic_atom": 0}]}, "structure": {"cell": {"a": 11.574, "b": 4.349, "c": 14.983}, "sites": [["Y", "4c", 0.0142, 0.25, 0.2456], ["Mn", "4c", 0.2377, 0.25, 0.7135], ["In", "4c", 0.2719, 0.25, 0.0056], ["Te", "4c", 0.0435, 0.25, 0.6147], ["Te", "4c", 0.2623, 0.25, 0.3252], ["Te", "4c", 0.4257, 0.25, 0.6083]], "relaxed_in": "r²SCAN+rVV10", "starting_structure": "a calculated one from the Open Quantum Materials Database"}, "ground_state": {"method": "r²SCAN+rVV10", "program": "dft", "energy_above_hull_meV_per_atom": 31}, "notes_on_the_results": {"notes": ["By their coarse meshes of k-points, the list's energies can be several meV off.", "Spins are opposed in all of the Mn–Mn pairs at 4.35 Å and in none at 5.89 Å. The spins form (010) layers 2.2 Å apart, two up and two down.", "This is the lowest state found from 12 collinear starts. The list's distances and energies, per Mn, are from rougher runs with fewer k-points, on the structure relaxed from parallel spins. With the two compared states relaxed and with the full k-points, this state lies 72 meV per Mn below parallel spins. The list leaves out further states, from −44 up."]}}